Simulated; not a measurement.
{"fragment": "SiClN(C(CH3)(NCH(CH3)2))(CH(CH3)2)", "formula": "SiC8H17N2Cl", "face": "CoSi(100)", "about": "Part of a network of reactions for the thermal atomic layer deposition of CoSi on itself. The slab was cut from the crystal at rev-vdW-DF2's lattice (a = 4.419 Å), and is 7.5 Å thick, with its lowest 50% of atoms held and Co and Si outermost. In rev-vdW-DF2 it had the lowest surface energy, by only 1 to 3%, of 29 endings of 6 low-index faces that aren't polar, each in its smallest cell, at chemical potentials midway between those of the film's equilibria with its two neighbouring solids. In rev-vdW-DF2's tests of this slab with Cl, CO and an adatom, a finer k-mesh than the energies' moved an energy of adsorption by up to 0.008 eV (0.5%), a wider cell (where the site was the same) by 0.005 eV (0.3%), and more held layers by 0.01 eV (0.7%), where the percentages are of those energies' mean size. The clean slab has no moment in rev-vdW-DF2, but r²SCAN+rVV10 has a magnetic state that is 20 meV an atom lower, which isn't used.", "method": "Plane-wave PAW DFT. rev-vdW-DF2 made the structures and vibrations, from starts that learned potentials proposed, and r²SCAN+rVV10, optB88-vdW and RPBE are single points on those structures. optB88-vdW is close kin to rev-vdW-DF2, so their agreement shows little, and RPBE has no dispersion, so it binds large fragments too weakly. A star marks what is adsorbed. Each fragment is alone in its cell on a clean face, where a film that grows is crowded and rough. Energies are electronic, with no zero-point energy unless they say so. The slab is Co64Si64, with its lowest 64 atoms held, in a cell of 1.56 nm² by 25 Å, with a dipole correction. Its k-mesh is 2×2 shifted for structures and 2×2 shifted for energies, which are extrapolated from a Gaussian smearing of 0.2 eV. Each energy had a search for lower electronic states. rev-vdW-DF2's also tested for a magnet, and the other methods have spin only where it found one. Free molecules and solids were relaxed in rev-vdW-DF2 too, in cells and meshes of their own, and each method has one cutoff for them and the slab. Atoms count as bonded within 1.22 times the sum of their covalent radii plus 0.1 Å, and hollows of different stacking aren't told apart. Wavenumbers are with the slab held still, so by the reduced mass the stretch of a bond to one of its atoms is too low, by up to about half where that atom is much the lighter.", "search": "The learned potential PET-MAD relaxed 112 starts, which were made by docking it at random sites. It then tried 96 changes to the lowest. Another learned potential relaxed 144 more starts. DFT relaxed 4 of the proposed structures.", "known_errors": ["Against 9 binding energies of H, O and small molecules on Ru, Rh and Ir, derived from measurements, the mean absolute error was 0.33 eV (29% of the mean size) in rev-vdW-DF2, 0.49 (43%) in r²SCAN+rVV10, 0.33 (29%) in optB88-vdW and 0.29 (25%) in RPBE. In rev-vdW-DF2, all of them were too strong. RPBE's error is mostly that of NH₃ and two alkanes, which it binds too weakly or not at all. In rev-vdW-DF2, 7 differences between them of over 0.2 eV (0.61 on average) were 25% off, and 100% had the right sign. So rev-vdW-DF2 missed our pass mark (0.2 eV and 25%, with differences under 50% off and 85% right in sign). Trends between faces are barely tested. No measured case had a halogen, a precursor or a large ligand, or was on Mo or a compound.", "A random 75 early fragments were searched again, about three times as hard and from another seed. In rev-vdW-DF2 that found a state over 0.1 eV lower (3% of a mean formation energy) in 6 of them, by at most 0.8 eV. The larger ones among them had had about 50 to 65 starts on PET-MAD, where later ones have 112."], "first_starts_that_became_something_else_on_PET-MAD": {"[CH3][CH]([CH3])[N]1[C]2([CH3])[N]([CH]([CH3])[CH3])[Si]12[Cl]*": 18, "SiN(C(CH3)(NCH(CH3)2))(CH(CH3)2)* + Cl*": 5, "cyclo[C(CH3)N(CH(CH3)2)SiClN(CH(CH3)2)]*": 2, "cyclo[C(CH3)(NCH(CH3)2)N(CH(CH3)2)Si]* + Cl*": 1}, "formation_energy_eV": {"reaction": "8 CH4(g) + 2 NH3(g) + SiH4(g) + HCl(g) → SiClN(C(CH3)(NCH(CH3)2))(CH(CH3)2)* + 13 H2(g)", "rev-vdW-DF2": 3.49, "r²SCAN+rVV10": 4.14, "optB88-vdW": 3.41, "RPBE": 7.54, "range": "4.13 eV, 89% of their mean size (0.73 eV without RPBE)", "signs": "agree"}, "in_rev-vdW-DF2": {"bonded": "N to 1 Si; H to 1 Co; Si to 2 Co and 3 Si; Cl to 1 Co", "bonds_to_the_slab_Å": {"N6–Si(s)": [1.96], "H8–Co(s)": [1.81], "Si18–Co(s)": [2.22, 2.24], "Si18–Si(s)": [2.57, 2.78, 2.9], "Cl19–Co(s)": [2.56]}, "own_bonds_Å": {"C1–C5": 1.5, "C5–N6": 1.33, "N6–C7": 1.49, "C7–C9": 1.53, "C7–C13": 1.53, "C5–N17": 1.35, "N17–Si18": 1.82, "Si18–Cl19": 2.24, "N17–C20": 1.49, "C20–C22": 1.53, "C20–C26": 1.53}, "bader_charge_e": -0.16, "bader_charges_e": {"C1": 0.02, "C5": 1.03, "N6": -1.32, "C7": 0.33, "C9": 0.03, "C13": 0.02, "N17": -1.42, "Si18": 1.35, "Cl19": -0.69, "C20": 0.31, "C22": 0.02, "C26": 0.02}, "work_function_eV": {"clean": 4.79, "with_it": 3.7}, "d_band_centre_of_the_bonded_atoms_when_clean_eV": -1.12, "largest_move_of_a_slab_atom_Å": 0.23, "poses_and_their_eV_above_it_on_the_structures_mesh": [["N to 1 Si; H to 1 Co; Si to 2 Co and 3 Si; Cl to 1 Co", 0.0], ["N to 1 Co; N to 1 Si; Si to 2 Co and 2 Si", 0.03], ["N to 1 Co; Si to 2 Co and 2 Si; Cl to 1 Co", 0.09], ["N to 1 Co; Si to 2 Co and 2 Si; Cl to 1 Co", 0.13]], "structure_Å": "C1 0.00 0.00 4.45; H2 -0.57 0.83 4.88; H3 -0.15 -0.88 5.08; H4 1.06 0.28 4.48; C5 -0.44 -0.26 3.04; N6 -0.67 0.71 2.16; C7 -0.87 2.12 2.58; H8 -1.01 2.68 1.60; C9 -2.16 2.35 3.35; H10 -2.12 1.97 4.38; H11 -2.36 3.44 3.41; H12 -3.01 1.88 2.84; C13 0.36 2.81 3.17; H14 0.48 2.61 4.25; H15 0.26 3.90 3.04; H16 1.27 2.50 2.65; N17 -0.62 -1.53 2.61; Si18 -1.86 -1.84 1.32; Cl19 -3.63 -0.98 2.38; C20 0.06 -2.74 3.16; H21 0.09 -3.41 2.29; C22 1.51 -2.51 3.58; H23 2.03 -1.85 2.87; H24 1.62 -2.09 4.59; H25 2.04 -3.48 3.57; C26 -0.79 -3.43 4.23; H27 -0.89 -2.83 5.15; H28 -0.32 -4.39 4.50; H29 -1.79 -3.65 3.85; Si(s) -0.48 0.47 0.23; Co(s) -1.54 2.60 -0.13; Co(s) -2.07 -1.11 -0.79; Si(s) 0.06 -2.08 -0.68; Si(s) -3.73 -2.81 -0.14; Co(s) -1.57 -3.61 0.00; Co(s) -4.60 -0.64 0.03"}, "run_times": ["a search for a fragment's poses with the learned potential PET-MAD (157 atoms): 2,588 s on 16 vCPUs (Intel Xeon).", "relaxations with a learned potential, and not DFT (157 atoms): 46 s on one shared H100.", "rev-vdW-DF2 relaxation of a slab, 5 runs (128 to 157 atoms): 64 to 1,634 s each on 16 vCPUs (AMD EPYC, Intel Xeon).", "rev-vdW-DF2 single point on a slab, with a search for lower electronic states, 4 runs (128 to 157 atoms): 55 to 7,834 s each on 16 vCPUs (AMD EPYC, Intel Xeon).", "r²SCAN+rVV10 single point on a slab, with a search for lower electronic states, 2 runs (128 to 157 atoms): 196 to 234 s each on 16 vCPUs (AMD EPYC).", "optB88-vdW single point on a slab, with a search for lower electronic states, 2 runs (128 to 157 atoms): 63 to 85 s each on 16 vCPUs (AMD EPYC, Intel Xeon).", "RPBE single point on a slab, with a search for lower electronic states, 2 runs (128 to 157 atoms): 44 to 87 s each on 16 vCPUs (AMD EPYC).", "rev-vdW-DF2 force constants of an adsorbate by finite differences in the DFT code, 5 runs (157 atoms): 900 to 3,336 s each on 16 vCPUs (AMD EPYC, Intel Xeon)."]}